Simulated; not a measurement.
{"formula": "Bi2FePd3O8", "space_group": "P-1", "property": "electric field gradients and quadrupole couplings", "method": {"name": "r²SCAN+U (U = 2.5 eV on Fe)", "program": "dft", "known_error": "In our tests on 74 crystals, none a known magnet or with a U, 83 quadrupole couplings lay typically 10% from the measured ones, but small ones can be far off, and in four salts with nearly degenerate d orbitals Fe's Mössbauer splittings were mostly 1.6 to 3 times too large."}, "notes": ["The gradients are for atoms at rest. Vzz is the tensor's principal value of largest size. A coupling is the size of eQVzz/h, for the isotope's tabulated quadrupole moment Q (Stone, IAEA, INDC(NDS)-0833, 2021, and for Bi arXiv:2503.19488). A site's number counts its element's sites in the structure's order. The gradients are calculated with harder PAW data than usual, which can change the gradients at elements other than Bi by about a tenth.", "Spin–orbit coupling is left out, which can move the gradients at and beside Bi. In our tests it moved some heavy elements' by next to nothing, and Bi's in Bi₂Se₃ by over half.", "The gradients are those of the magnetic state, whose order, uneven filling of the orbitals or slight distortion can give a site a gradient or an asymmetry that the structure's symmetry forbids. Where it makes a site's atoms differ, the largest is given. An NQR line leaves out the hyperfine field of that order, which would split it.", "The remaining notes are on the crystal's structure and ground state.", "r²SCAN+U can choose the wrong magnetic order, or give one to a crystal that really has none."], "caution": "Some of these results are doubtful; see the notes after them.", "structure": {"cell": {"a": 5.561, "b": 6.051, "c": 6.466, "alpha": 114.38, "beta": 96.94, "gamma": 110.21}, "sites": [["Bi", "2i", 0.3568, 0.745, 0.6522], ["Fe", "1a", 0, 0, 0], ["Pd", "1b", 0, 0, 0.5], ["Pd", "1c", 0, 0.5, 0], ["Pd", "1e", 0.5, 0.5, 0], ["O", "2i", 0.0214, 0.3681, 0.2427], ["O", "2i", 0.1434, 0.8939, 0.2278], ["O", "2i", 0.3383, 0.3578, 0.6477], ["O", "2i", 0.3764, 0.1495, 0.9935]], "relaxed_in": "r²SCAN+U (U = 2.5 eV on Fe)", "starting_structure": "a guess, made by putting other elements into another crystal's structure, and relaxing or resizing it with learned potentials"}, "values": {"sites": {"Bi": {"Vzz_1e21_V_per_m2": -30.4, "asymmetry": 0.6, "Vzz_axis": "at 61° to its shortest bond (to O)", "isotope": "209Bi", "quadrupole_coupling_size_MHz": 310, "highest_NQR_line_MHz": 50.2}, "Fe": {"Vzz_1e21_V_per_m2": 4.83, "asymmetry": 0.65}, "Pd1": {"Vzz_1e21_V_per_m2": null}, "Pd2": {"Vzz_1e21_V_per_m2": null}, "Pd3": {"Vzz_1e21_V_per_m2": null}, "O1": {"Vzz_1e21_V_per_m2": 6.67, "asymmetry": 0.39, "isotope": "17O", "quadrupole_coupling_size_MHz": 4.13, "highest_NQR_line_MHz": 1.2}, "O2": {"Vzz_1e21_V_per_m2": 6.22, "asymmetry": 0.94, "isotope": "17O", "quadrupole_coupling_size_MHz": 3.85, "highest_NQR_line_MHz": 1.03}, "O3": {"Vzz_1e21_V_per_m2": -8.7, "asymmetry": 0.18, "isotope": "17O", "quadrupole_coupling_size_MHz": 5.39, "highest_NQR_line_MHz": 1.61}, "O4": {"Vzz_1e21_V_per_m2": 4.8, "asymmetry": 0.72, "isotope": "17O", "quadrupole_coupling_size_MHz": 2.97, "highest_NQR_line_MHz": 0.823}}}, "ground_state": {"method": "r²SCAN+U", "program": "dft", "energy_above_hull_meV_per_atom": 0, "magnetic_order": "ferromagnetic", "kind_of_order_is_decided_in_this_method": false}, "notes_on_the_results": {"notes": ["In 10²¹ V/m², Vzz comes out as +4.65 (asymmetry 0.83) at Pd1, −2.05 (asymmetry 0.33) at Pd2 and −3.9 (asymmetry 0.76) at Pd3. That isn't given as a value, since it's what is left of large parts that cancel, on which our codes have disagreed.", "By Löwdin's projections, Bi's p orbital along the axis of Vzz holds 0.61 electrons, and the two across it 0.53 each on average. These counts move charge from anions to cations, so they compare only between sites with like neighbours, and to about 0.03 electron. In our tests an imbalance of under 0.2 electron followed the gradient poorly.", "At Fe, O1, O2, O3 and O4, a coarser mesh of k-points may change the gradient by up to a quarter, or by 0.04 × 10²¹ V/m² where it is small.", "Where the asymmetry is near 1, Vzz's sign and axis say little.", "The remaining notes are on the crystal's structure and ground state.", "The magnetic order is undecided, since the lowest states are too close to rank with confidence.", "The electrons with a U may settle in several states, and this is the lowest that a search found in this cell.", "The ground state's Fermi level lies about 0.7 eV below a gap of about 0.4 eV, with 1 hole between them for every 14 atoms.", "The crystal comes out as a metal with its U, which suits insulators: a U favours moments, and an order of charges or orbitals that would open a gap can be missed."]}, "run_times": {"this_property": ["r²SCAN+U single point with electric field gradients (14 atoms, 1,200 k-points, spin-polarised, 800 eV cutoff): 3.8 min on 32 vCPUs (AMD EPYC).", "r²SCAN+U single point with electric field gradients (14 atoms, 576 k-points, spin-polarised, 800 eV cutoff): 3.2 min on 16 vCPUs (AMD EPYC).", "r²SCAN+U single point (14 atoms, 576 k-points, spin-polarised): 1.9 min on 16 vCPUs (AMD EPYC).", "Together these used 3.4 vCPU-hours."]}}